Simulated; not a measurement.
{"formula": "SrVO3", "space_group": "P-1", "property": "magnetic ordering temperature, exchange couplings and magnons", "method": {"name": "r²SCAN+U (U = 1 eV on V) fit to collinear orders' energies, with a classical Monte Carlo", "program": "The DFT code and UppASD 6.0.2", "known_error": "On oxides and fluorides with a U it was mostly too low, and came within a quarter of the measured ordering temperature for 7 of 9 in our first test but only 1 of 11 in a second, where it gave 0.1 to 2 times the measured one, and it was far too high for a ferromagnetic iodide."}, "notes": ["The couplings are from the energies of collinear orders, with the relaxed crystal held. 18 runs were made, in cells of up to 20 atoms. The k-meshes have 36 to 72 points.", "The magnons are from linear spin-wave theory without anisotropy.", "The Curie–Weiss temperature is much rougher than an ordering temperature, and can have the wrong sign where couplings compete.", "A coupling's neighbours are the number of such pairs that an atom of its first site has, on average.", "With the same couplings, quantum spins S would have mean-field and Curie–Weiss temperatures (S + 1)/S times as large as these classical ones.", "With a U the couplings and magnons may still be too strong. Classical spins order too low, which can hide that in the temperature.", "The remaining notes are on the crystal's structure and ground state.", "r²SCAN+U can choose the wrong magnetic order, or give one to a crystal that really has none.", "A U can give moments to a compound with one d electron that really has none, as it does the metal SrVO₃, and VO₂, whose ions really pair."], "caution": "Some of these results are doubtful; see the notes after them.", "values": {"neel_temperature_K": null, "mean_field_temperature_K": 155, "curie_weiss_temperature_K": -118, "model_keeps_the_order": true, "magnon_bandwidth_meV": 49, "fastest_magnon_speed_km_per_s": 16, "slowest_magnon_speed_km_per_s": 2.7, "mean_spins_with_what_they_induce_μB": {"V": 1.0}, "chief_couplings": [{"pair": "V–V", "distance_Å": 2.76, "neighbours": 1, "spins": "opposed", "J_meV": -36.4}, {"pair": "V–V", "distance_Å": 2.89, "neighbours": 1, "spins": "parallel", "J_meV": 4.5}, {"pair": "V–V", "distance_Å": 4.89, "neighbours": 1, "spins": "parallel", "J_meV": 0.11}, {"pair": "V–V", "distance_Å": 5.16, "neighbours": 2, "spins": "opposed", "J_meV": 0.6}, {"pair": "V–V", "distance_Å": 5.4, "neighbours": 2, "spins": "parallel", "J_meV": 0.07}]}, "structure": {"cell": {"a": 5.158, "b": 5.398, "c": 5.732, "alpha": 112.85, "beta": 99.1, "gamma": 91.74}, "sites": [["Sr", "2i", 0.2283, 0.331, 0.1823], ["V", "2i", 0.2568, 0.9654, 0.5841], ["O", "2i", 0.0071, 0.7716, 0.2935], ["O", "2i", 0.2575, 0.8563, 0.8266], ["O", "2i", 0.4653, 0.2469, 0.5717]], "relaxed_in": "r²SCAN+U (U = 1 eV on V)", "starting_structure": "a calculated one from the Alexandria database"}, "ground_state": {"method": "r²SCAN+U", "program": "dft", "energy_above_hull_meV_per_atom": 80, "magnetic_order": "antiferromagnetic"}, "notes_on_the_results": {"notes": ["They are fitted to E = −Σ J e·e over pairs of unit vectors, so a positive J favours parallel spins. There are 7 couplings, out to 5.5 Å, which take in those of longer bonds. Of the couplings, 2 are too small to tell from none, and taken as none. The fit misses the energies by 0.07 meV per spin, where those energies span 41 meV per spin.", "All of one atom's couplings add up to: V +40.0 meV. In such a sum each counts as positive where it favours this order. In the model, parallel spins lie 35 meV per spin above this order, with the structure held.", "In the model this order is stable against every small turn, so no spiral, canting or other order lies lower.", "In a classical Monte Carlo (UppASD) it orders at 8.9 K, against 155 K in mean field. Its couplings of over a twentieth of the strongest join the spins only into chains. The Monte Carlo's figure then rests on what little holds the order together, and on the shape of the sample that was simulated, so it isn't given as a value. Whether and where the real crystal orders would also depend on quantum fluctuations and on the anisotropy, which is left out.", "The remaining notes are on the crystal's structure and ground state.", "The crystal lies 80 meV per atom above another structure of this formula, one built by analogy with a form of CaVO₃, in space group Cmmm.", "Another structure of this formula, a measured one (COD 1512117) in space group Pm-3m, lies 68 meV per atom below the crystal.", "Against the structure on which the magnetic orders were first compared, the lowest one's relaxation strains the crystal by up to 1.4% and shifts atoms by up to 0.05 Å."]}, "run_times": {"this_property": ["r²SCAN+U single point, 16 runs (20 atoms, spin-polarised): from 5 s (40 k-points) to 14 s (48 k-points) on 16 vCPUs, summing to 2.6 min.", "r²SCAN+U single point, 2 runs (10 atoms, 72 k-points, spin-polarised): 17 to 23 s each on 4 vCPUs (AMD EPYC).", "UppASD, classical Heisenberg Monte Carlo temperature scan with the model's ground state and spin waves (4 spins and 14 couplings per cell, supercells of some thousands of spins): 21 s on 16 vCPUs (AMD EPYC).", "Together these used 50 vCPU-minutes."]}}